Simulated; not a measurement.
{"formula": "Sr2InF7", "space_group": "P2_1/c", "property": "phonon spectrum", "method": {"name": "harmonic phonons by finite displacements in r²SCAN", "program": "The DFT code for the forces and phonopy 4.13 for the interpolation, with our own scripts for the force constants and sums", "known_error": "In our tests of r²SCAN on insulators without moments, the highest optical frequency at Γ, without any longitudinal shift, was typically 1.3% from the measured one (91 crystals) and the entropy at 298 K 1.2% (62), with nine in ten within about 6 and 4%, but one soft polar mode was 30% too low."}, "notes": ["The force constants are from frozen waves at 8 distinct wavevectors, on a superlattice that is at least 10 Å across.", "The LO–TO splitting is from Born charges and ε∞ found by perturbation theory with r²SCAN.", "The optical frequencies at Γ are without the shift of the longitudinal modes.", "The sums over the modes are given whether or not the crystal survives to each temperature, and leave out anharmonicity and thermal expansion.", "An instability between the calculated wavevectors could be missed, as could a weak one to a uniform strain.", "The Debye temperature is that of a Debye spectrum with the same mean frequency, and can lie far from the usual one, which rests on the sound waves.", "The dispersion's lines are in the reciprocal axes of the conventional cell, and run from Γ up to the wave that doubles the primitive cell. A point with * is interpolated, which is least sure for the lowest branches, and can make a real mode imaginary. At ζ = 0 the longitudinal modes have their shift for that direction. Only the lowest and the highest modes are listed, and … stands for the rest.", "Wavevectors q are in the reciprocal axes of the conventional cell.", "The remaining notes are on the crystal's structure and ground state.", "The gap of a halide in r²SCAN is typically 25 to 35% too narrow, by our tests."], "structure": {"cell": {"a": 5.46, "b": 12.288, "c": 8.302, "beta": 90.65}, "sites": [["Sr", "4e", 0.2366, 0.0622, 0.3244], ["Sr", "4e", 0.2359, 0.7211, 0.4457], ["In", "4e", 0.2795, 0.1251, 0.7874], ["F", "4e", 0.0126, 0.2448, 0.3065], ["F", "4e", 0.0139, 0.1043, 0.5899], ["F", "4e", 0.2003, 0.5419, 0.2879], ["F", "4e", 0.2079, 0.1414, 0.0348], ["F", "4e", 0.368, 0.5729, 0.6256], ["F", "4e", 0.4941, 0.1042, 0.5745], ["F", "4e", 0.4947, 0.229, 0.2981]], "relaxed_in": "r²SCAN", "starting_structure": "a measured one from the Crystallography Open Database"}, "values": {"has_imaginary_modes": false, "highest_frequency_cm-1": 481, "optical_frequencies_at_gamma_cm-1": [65, 66, 75, 77, 79, 81, 90, 98, 100, 100, 102, 106, 111, 112, 113, 113, 115, 121, 123, 123, 123, 132, 136, 136, 139, 139, 142, 143, 146, 146, 149, 155, 156, 157, 163, 163, 167, 172, 172, 176, 180, 181, 183, 184, 186, 186, 191, 193, 194, 197, 200, 201, 203, 207, 210, 213, 218, 219, 222, 229, 234, 240, 241, 243, 244, 248, 251, 252, 255, 264, 269, 271, 278, 278, 281, 286, 293, 298, 307, 309, 312, 315, 315, 318, 324, 325, 327, 327, 331, 339, 346, 346, 348, 356, 358, 359, 363, 369, 369, 381, 386, 392, 392, 392, 393, 402, 410, 415, 417, 421, 432, 449, 464, 469, 469, 471, 473], "highest_longitudinal_frequency_at_gamma_cm-1": 481, "frequencies_at_zone_boundary_cm-1": {"q = (0, 1/2, 0)": [36, 36, 39, 39, 67, 67, 81, 81, 92, 92, 96, 96, 97, 97, 104, 104, 108, 108, 119, 119, 121, 121, 125, 125, 132, 132, 139, 139, 143, 143, 145, 145, 146, 146, 158, 158, 160, 160, 168, 168, 170, 170, 174, 174, 182, 182, 187, 187, 194, 194, 197, 197, 200, 200, 207, 207, 207, 207, 214, 214, 222, 222, 235, 235, 240, 240, 243, 243, 252, 252, 256, 256, 267, 267, 276, 276, 286, 286, 294, 294, 300, 300, 311, 311, 320, 320, 322, 322, 330, 330, 334, 334, 342, 342, 352, 352, 355, 355, 362, 362, 371, 371, 380, 380, 393, 393, 397, 397, 414, 414, 418, 418, 435, 435, 465, 465, 470, 470, 478, 478], "q = (1/2, 0, 0)": [45, 49, 50, 73, 77, 80, 83, 84, 85, 85, 89, 95, 96, 96, 98, 101, 101, 107, 109, 110, 111, 115, 121, 123, 129, 134, 134, 137, 140, 142, 144, 152, 156, 158, 159, 161, 167, 169, 169, 172, 174, 174, 179, 183, 183, 185, 186, 193, 196, 198, 201, 201, 204, 205, 209, 210, 215, 225, 226, 227, 233, 235, 237, 243, 248, 257, 258, 265, 268, 269, 277, 280, 281, 284, 288, 291, 294, 298, 299, 300, 308, 311, 313, 313, 313, 315, 315, 320, 323, 333, 334, 335, 340, 341, 342, 345, 346, 353, 356, 357, 358, 362, 368, 370, 381, 383, 384, 395, 406, 415, 415, 419, 422, 432, 445, 450, 465, 467, 468, 471], "q = (1/2, 0, 1/2)": [45, 45, 60, 60, 85, 85, 87, 87, 89, 89, 93, 93, 96, 96, 99, 99, 102, 102, 115, 115, 121, 121, 124, 124, 130, 130, 134, 134, 140, 140, 149, 149, 157, 157, 161, 161, 166, 166, 170, 170, 175, 175, 180, 180, 183, 183, 190, 190, 193, 193, 198, 198, 200, 200, 210, 210, 219, 219, 226, 226, 230, 230, 251, 251, 255, 255, 259, 259, 270, 270, 277, 277, 282, 282, 290, 290, 293, 293, 299, 299, 309, 309, 313, 313, 315, 315, 321, 321, 322, 322, 333, 333, 339, 339, 346, 346, 348, 348, 355, 355, 356, 356, 369, 369, 374, 374, 394, 394, 404, 404, 429, 429, 435, 435, 443, 443, 467, 467, 470, 470], "q = (1/2, 1/2, 1/2)": [47, 47, 57, 57, 81, 81, 83, 83, 93, 93, 95, 95, 100, 100, 102, 102, 106, 106, 118, 118, 119, 119, 121, 121, 130, 130, 131, 131, 137, 137, 150, 150, 156, 156, 161, 161, 167, 167, 172, 172, 174, 174, 177, 177, 182, 182, 191, 191, 195, 195, 197, 197, 199, 199, 210, 210, 220, 220, 226, 226, 231, 231, 247, 247, 253, 253, 265, 265, 267, 267, 278, 278, 286, 286, 288, 288, 295, 295, 295, 295, 309, 309, 313, 313, 316, 316, 318, 318, 323, 323, 336, 336, 342, 342, 342, 342, 351, 351, 352, 352, 359, 359, 366, 366, 380, 380, 382, 382, 415, 415, 417, 417, 440, 440, 443, 443, 468, 468, 471, 471], "q = (1/2, 1/2, 0)": [47, 47, 61, 61, 77, 77, 80, 80, 86, 86, 92, 92, 98, 98, 102, 102, 105, 105, 113, 113, 117, 117, 121, 121, 130, 130, 135, 135, 138, 138, 148, 148, 155, 155, 159, 159, 163, 163, 174, 174, 176, 176, 181, 181, 186, 186, 189, 189, 198, 198, 201, 201, 205, 205, 209, 209, 221, 221, 229, 229, 232, 232, 238, 238, 258, 258, 259, 259, 267, 267, 278, 278, 279, 279, 292, 292, 296, 296, 302, 302, 305, 305, 312, 312, 315, 315, 324, 324, 325, 325, 334, 334, 339, 339, 343, 343, 352, 352, 359, 359, 362, 362, 372, 372, 378, 378, 385, 385, 407, 407, 416, 416, 432, 432, 448, 448, 466, 466, 470, 470], "q = (0, 0, 1/2)": [52, 52, 58, 58, 76, 76, 81, 81, 84, 84, 91, 91, 95, 95, 100, 100, 111, 111, 118, 118, 124, 124, 126, 126, 132, 132, 136, 136, 144, 144, 147, 147, 152, 152, 160, 160, 161, 161, 169, 169, 173, 173, 175, 175, 180, 180, 183, 183, 191, 191, 195, 195, 200, 200, 202, 202, 203, 203, 206, 206, 225, 225, 237, 237, 241, 241, 243, 243, 251, 251, 258, 258, 263, 263, 278, 278, 287, 287, 297, 297, 300, 300, 304, 304, 312, 312, 326, 326, 335, 335, 341, 341, 346, 346, 351, 351, 357, 357, 359, 359, 368, 368, 372, 372, 388, 388, 394, 394, 410, 410, 421, 421, 444, 444, 468, 468, 471, 471, 476, 476], "q = (0, 1/2, 1/2)": [60, 60, 64, 64, 67, 67, 68, 68, 84, 84, 99, 99, 101, 101, 108, 108, 109, 109, 116, 116, 119, 119, 128, 128, 133, 133, 134, 134, 137, 137, 148, 148, 152, 152, 155, 155, 165, 165, 168, 168, 172, 172, 175, 175, 183, 183, 184, 184, 194, 194, 198, 198, 198, 198, 201, 201, 204, 204, 204, 204, 227, 227, 228, 228, 240, 240, 243, 243, 254, 254, 256, 256, 273, 273, 280, 280, 284, 284, 289, 289, 302, 302, 303, 303, 316, 316, 326, 326, 338, 338, 341, 341, 343, 343, 352, 352, 356, 356, 357, 357, 368, 368, 371, 371, 386, 386, 393, 393, 415, 415, 419, 419, 446, 446, 466, 466, 472, 472, 477, 477]}, "dispersion_cm-1": {"(ζ, 0, 0)": {"ζ = 0": [0, 0, 0, 65, 66, 75, 77, 79, 81, 90, 98, 100, 100, 105, 106, 112, 112, "…", 464, 469, 469, 471, 473], "ζ = 1/4*": [43, 44, 49, 59, 68, 69, 79, 81, 86, 88, 90, 94, 94, 99, 101, "…", 458, 467, 468, 468, 472], "ζ = 1/2": [45, 49, 50, 73, 77, 80, 83, 84, 85, 85, 89, 95, 96, 96, 98, "…", 450, 465, 467, 468, 471]}, "(0, ζ, 0)": {"ζ = 0": [0, 0, 0, 65, 67, 75, 77, 79, 81, 90, 98, 100, 100, 102, 106, 111, 112, "…", 465, 469, 471, 473, 481], "ζ = 1/4*": [18, 20, 34, 53, 56, 79, 81, 85, 85, 91, 91, 97, 100, 101, 105, "…", 465, 469, 471, 475, 480], "ζ = 1/2": [36, 36, 39, 39, 67, 67, 81, 81, 92, 92, 95, 95, 97, 97, 104, 104, 108, 108, 119, 119, 121, 121, 125, 125, 132, 132, 139, 139, 143, 143, "…", 418, 418, 435, 435, 465, 465, 470, 470, 478, 478]}, "(0, 0, ζ)": {"ζ = 0": [0, 0, 0, 65, 66, 75, 77, 79, 81, 90, 98, 100, 100, 103, 106, 112, 113, 113, "…", 469, 469, 471, 472, 480], "ζ = 1/4*": [27, 29, 49, 69, 71, 75, 78, 78, 81, 86, 86, 92, 101, 102, 107, "…", 469, 470, 471, 472, 479], "ζ = 1/2": [52, 52, 58, 58, 76, 76, 81, 81, 84, 84, 91, 91, 95, 95, 100, 100, 111, 111, 118, 118, 124, 124, 126, 126, 132, 132, 136, 136, 144, 144, "…", 421, 421, 444, 444, 468, 468, 471, 471, 476, 476]}}, "density_of_states": {"bin_width_cm-1": 25, "percent_of_modes": [0, 1, 3, 7, 8, 8, 8, 9, 6, 5, 5, 6, 7, 7, 6, 4, 3, 2, 4, 0]}, "mean_frequency_cm-1": 240, "mean_frequency_by_element_cm-1": {"Sr": 142, "In": 184, "F": 276}, "debye_temperature_of_the_mean_frequency_K": 460, "widest_gap_cm-1": 0, "zero_point_energy_meV_per_atom": 44.6, "vibrational_free_energy_meV_per_atom": {"50 K": 44, "100 K": 42, "200 K": 29, "298 K": 6, "600 K": -104, "1000 K": -309}, "vibrational_entropy_J_per_K_mol_atoms": {"50 K": 2.0, "100 K": 7.3, "200 K": 18.0, "298 K": 26.3, "600 K": 42.6, "1000 K": 55.0}, "isochoric_heat_capacity_J_per_K_mol_atoms": {"50 K": 4.4, "100 K": 11.5, "200 K": 19.2, "298 K": 21.9, "600 K": 24.1, "1000 K": 24.6}, "isochoric_specific_heat_at_298_K_J_per_g_K": 0.519, "mean_on_site_force_constant_N_per_m": {"Sr": 123, "In": 319, "F": 98}, "rms_displacement_along_one_axis_at_298_K_Å": {"Sr": 0.087, "In": 0.076, "F": 0.111}, "rms_displacement_along_one_axis_at_0_K_Å": {"Sr": 0.04, "In": 0.034, "F": 0.064}, "rms_displacement_by_axis_at_298_K_Å": {"Sr": {"a": 0.094, "b": 0.084, "c": 0.082}, "In": {"a": 0.078, "b": 0.075, "c": 0.076}, "F": {"a": 0.12, "b": 0.108, "c": 0.106}}}, "ground_state": {"method": "r²SCAN", "program": "dft", "energy_above_hull_meV_per_atom": 0, "magnetic_order": "none"}, "notes_on_the_results": {"notes": ["The zone's boundary is listed only where a wave doubles the cell. The softest mode there has 41% of its kinetic energy on Sr, 31% on F and 29% on In, and moves the atoms mostly along c.", "The spectrum has no gap wider than 6 cm⁻¹."]}, "run_times": {"this_property": ["r²SCAN single point, 273 runs: from 13 s (40 atoms, 32 k-points) to 61 s (80 atoms, 16 k-points) on 16 vCPUs (AMD EPYC), summing to 2.6 h.", "r²SCAN DFPT permittivity and Born charges with their ground state (40 atoms, 24 k-points, further k-points of its own for the field's response): 5 s on one H100 GPU.", "phonopy, phonon spectrum and thermal properties from given force constants (40 atoms): 19 s on 4 vCPUs (AMD EPYC).", "phonopy, phonon density of states from given force constants (40 atoms): 6 s on 4 vCPUs (AMD EPYC).", "phonopy, phonon dispersion from given force constants (40 atoms): 4 s on 4 vCPUs (AMD EPYC).", "Together these used 41 vCPU-hours and 5 s of an H100."]}}